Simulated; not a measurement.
{"formula": "La5Ga2Sb", "space_group": "I4/mcm", "property": "electric field gradients and quadrupole couplings", "method": {"name": "r²SCAN", "program": "dft", "known_error": "These runs use the DFT code's usual PAW data, as the ground state did."}, "notes": ["The gradients are for atoms at rest. Vzz is the tensor's principal value of largest size. A coupling is the size of eQVzz/h, for the isotope's tabulated quadrupole moment Q (Stone, IAEA, INDC(NDS)-0833, 2021). A site's number counts its element's sites in the structure's order.", "Spin–orbit coupling is left out, which can move the gradients at and beside Sb. In our tests it moved some heavy elements' by next to nothing, and Bi's in Bi₂Se₃ by over half.", "The gradients are those of the magnetic state, whose order, uneven filling of the orbitals or slight distortion can give a site a gradient or an asymmetry that the structure's symmetry forbids. Where it makes a site's atoms differ, the largest is given. An NQR line leaves out the hyperfine field of that order, which would split it.", "The remaining notes are on the crystal's structure and ground state.", "r²SCAN can give a metal moments that are too large, or that the real one lacks, and can choose the wrong order."], "caution": "Some of these results are doubtful; see the notes after them.", "structure": {"cell": {"a": 8.473, "c": 13.788}, "sites": [["La", "4c", 0, 0, 0], ["La", "16l", 0.1657, 0.6657, 0.1453], ["Ga", "8h", 0.3731, 0.8731, 0], ["Sb", "4a", 0, 0, 0.25]], "relaxed_in": "r²SCAN", "starting_structure": "a calculated one from the Alexandria database"}, "values": {"sites": {"La1": {"Vzz_1e21_V_per_m2": 10.8, "asymmetry": 0.0, "isotope": "139La", "quadrupole_coupling_size_MHz": 53.8, "highest_NQR_line_MHz": 11.5}, "La2": {"Vzz_1e21_V_per_m2": 7.94, "asymmetry": 0.0, "isotope": "139La", "quadrupole_coupling_size_MHz": 39.6, "highest_NQR_line_MHz": 8.48}, "Ga": {"Vzz_1e21_V_per_m2": 5.44, "asymmetry": 0.9, "isotope": "69Ga", "quadrupole_coupling_size_MHz": 22.5, "highest_NQR_line_MHz": 12.7}, "Sb": {"Vzz_1e21_V_per_m2": -3.52, "asymmetry": 0.0, "Vzz_axis": "along c (towards a neighbouring La)", "isotope": "121Sb", "quadrupole_coupling_size_MHz": 46.2, "highest_NQR_line_MHz": 13.9}}}, "ground_state": {"method": "r²SCAN", "program": "dft", "energy_above_hull_meV_per_atom": 9, "magnetic_order": "ferromagnetic"}, "notes_on_the_results": {"notes": ["At La1, La2 and Ga, a coarser mesh of k-points may change the gradient by up to a quarter, or by 0.04 × 10²¹ V/m² where it is small.", "Where the asymmetry is near 1, Vzz's sign and axis say little."]}, "run_times": {"this_property": ["r²SCAN single point with electric field gradients (16 atoms, 432 k-points, spin-polarised): 2.1 min on 16 vCPUs (Intel Xeon).", "r²SCAN single point with electric field gradients on a coarser k-mesh as a check (16 atoms, 200 k-points, spin-polarised): 9.0 min on 4 vCPUs (Intel Xeon).", "Together these used 69 vCPU-minutes."]}}